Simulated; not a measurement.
{"formula": "Ti2Nb3Zn3", "space_group": "Pmmm", "property": "electric field gradients and quadrupole couplings", "method": {"name": "r²SCAN", "program": "dft", "known_error": "In our tests on 74 crystals, none a known magnet or with a U, 83 quadrupole couplings lay typically 10% from the measured ones, but small ones can be far off, and in four salts with nearly degenerate d orbitals Fe's Mössbauer splittings were mostly 1.6 to 3 times too large."}, "notes": ["The gradients are for atoms at rest. Vzz is the tensor's principal value of largest size. A coupling is the size of eQVzz/h, for the isotope's tabulated quadrupole moment Q (Stone, IAEA, INDC(NDS)-0833, 2021). A site's number counts its element's sites in the structure's order.", "The gradients are those of the magnetic state, whose order, uneven filling of the orbitals or slight distortion can give a site a gradient or an asymmetry that the structure's symmetry forbids. Where it makes a site's atoms differ, the largest is given. An NQR line leaves out the hyperfine field of that order, which would split it."], "caution": "Some of these results are doubtful; see the notes after them.", "values": {"sites": {"Ti": {"Vzz_1e21_V_per_m2": 3.23, "asymmetry": 0.45, "isotope": "49Ti", "quadrupole_coupling_size_MHz": 19.3, "highest_NQR_line_MHz": 4.04}, "Nb1": {"Vzz_1e21_V_per_m2": 3.12, "asymmetry": 0.11, "Vzz_axis": "along b", "isotope": "93Nb", "quadrupole_coupling_size_MHz": 24.2, "highest_NQR_line_MHz": 4.02}, "Nb2": {"Vzz_1e21_V_per_m2": -2.25, "asymmetry": 0.41, "Vzz_axis": "along a", "isotope": "93Nb", "quadrupole_coupling_size_MHz": 17.4, "highest_NQR_line_MHz": 2.86}, "Zn1": {"Vzz_1e21_V_per_m2": -1.14, "asymmetry": 0.52, "isotope": "67Zn", "quadrupole_coupling_size_MHz": 3.37, "highest_NQR_line_MHz": 0.964}, "Zn2": {"Vzz_1e21_V_per_m2": -4.56, "asymmetry": 0.69, "isotope": "67Zn", "quadrupole_coupling_size_MHz": 13.5, "highest_NQR_line_MHz": 3.75}, "Zn3": {"Vzz_1e21_V_per_m2": -2.99, "asymmetry": 0.31, "isotope": "67Zn", "quadrupole_coupling_size_MHz": 8.82, "highest_NQR_line_MHz": 2.6}}}, "structure": {"cell": {"a": 3.871, "b": 4.11, "c": 8.111}, "sites": [["Ti", "2q", 0, 0, 0.2546], ["Nb", "1e", 0, 0.5, 0], ["Nb", "2t", 0.5, 0.5, 0.2573], ["Zn", "1b", 0.5, 0, 0], ["Zn", "1d", 0.5, 0, 0.5], ["Zn", "1g", 0, 0.5, 0.5]], "relaxed_in": "r²SCAN", "starting_structure": "a calculated one from the Alexandria database"}, "ground_state": {"method": "r²SCAN", "program": "dft", "energy_above_hull_meV_per_atom": 61, "magnetic_order": "antiferromagnetic", "kind_of_order_is_decided_in_this_method": false}, "notes_on_the_results": {"notes": ["By Löwdin's projections, Nb1's d orbitals hold 4.62 electrons, and dxy + dx²−y² − (dxz + dyz)/2 − dz² is +0.15, with z along the axis of Vzz; Nb2's d orbitals hold 4.80 electrons, and dxy + dx²−y² − (dxz + dyz)/2 − dz² is −0.09, with z along the axis of Vzz. These counts move charge from anions to cations, so they compare only between sites with like neighbours, and to about 0.03 electron. A positive imbalance makes Vzz more positive, but uneven p orbitals, which aren't counted, often outweigh it.", "At Ti, Zn1, Zn2 and Zn3, a coarser mesh of k-points may change the gradient by up to a quarter, or by 0.04 × 10²¹ V/m² where it is small.", "The remaining notes are on the crystal's structure and ground state.", "The magnetic order is undecided, since the lowest states are too close to rank with confidence. Only some starts reach its moments, and DFT often gives such a metal moments that the real one lacks, so this one's may not be real."]}, "run_times": {"this_property": ["r²SCAN single point with electric field gradients, 2 runs (16 atoms, spin-polarised): 45 s (350 k-points) and 73 s (720 k-points) on 16 vCPUs (AMD EPYC).", "r²SCAN single point (16 atoms, 350 k-points, spin-polarised): 49 s on 16 vCPUs (AMD EPYC).", "Together these used 45 vCPU-minutes."]}}